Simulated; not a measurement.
{"material": "A free film of polar orthorhombic (Pca2₁) Hf0.5Zr0.5O2 with (010) faces, 6 layers of cations thick, at -3% biaxial strain, bare", "series": ["A free film of polar orthorhombic (Pca2₁) Hf0.5Zr0.5O2 with (010) faces, 6 layers of cations thick, bare. What changes is the strain.", "A free film of a compound in the phase polar orthorhombic (Pca2₁) with (010) faces, 6 layers of cations thick, at -3% biaxial strain, bare. What changes is the compound.", "A free film of Hf0.5Zr0.5O2 with faces that come from the fluorite cube's {100}, 6 layers of cations thick, at -3% biaxial strain, bare. What changes is the phase and its face."], "method": "Plane-wave PAW DFT in VASP 6.6.1, with static nuclei and a 600 eV cutoff, on a neutral periodic film of Hf6Zr6O24 with 14 Å of vacuum and a dipole correction. It was cut from the crystal's r²SCAN+rVV10 structure (indexed on a cell of 5.248, 5.039 and 5.061 Å at 90.0°, 90.2° and 90.0°), with a face of 4.910 × 5.091 Å at 90.2°. Hf and Zr fill alternate planes, which cross the film. Energies are on a 2×2 k-mesh that is shifted off Γ. Levels are on a 2×2 one with Γ, which can miss a band's edge, and so are HSE06's energies, as differences from r²SCAN+rVV10's. One-shot HSE06 is HSE06's energy and levels on r²SCAN+rVV10's orbitals, without self-consistency. There is no vibrational energy, substrate or electrode. The learned potential PET-MAD, with an electrostatic term of ours, relaxed 181 arrangements of a face on 1 cut between the layers of cations, with the inside held, and then 31 whole films. It also relaxed 59 starts made from the forms that like films take at another thickness or strain, in a smaller cell or in a like compound, or from its own with Hf and Zr exchanged. This film comes from such a start. With steps from PET-MAD, r²SCAN+rVV10 relaxed 11 structures, and this is the lowest that keeps the phase. The others ended +0.03, +0.10, +0.39, +0.46, +0.51, +0.56, -0.92, -1.03, -1.34 and -1.41 eV from it. No larger cell was searched, and no other phase unless this film or a like one fell into it. Every atom was free, with no symmetry. The other functionals' values are single points on that structure and on its crystal's. Quantum ESPRESSO's are from its version 7.5, on PseudoDojo's norm-conserving files at 90 Ry. By our own marks, a film keeps its phase if at most a twentieth of its middle layers' bonds break, as few are new, and as vectors they lie within 0.35 Å of the crystal's on average. A bond that moves by over 1.2 Å counts as broken.", "known_errors": ["r²SCAN+rVV10's bare surface energies, as means over Wulff shapes, against 17 measured on oxides, nearly all by calorimetry on powders: 28% off on average (our mark is 25%), and 7 are too large in size; the changes between them are 79% off (mark 50%), and 37 of 49 go the right way. This missed our marks. The measurements disagree too: monoclinic ZrO2 has 3.45 J/m² by its heat of solution (Radha et al., 2009), and 1.93 by that of adsorbing water (Drazin and Castro, 2015).", "r²SCAN+rVV10's shifts of the outer atoms, against 18 from diffraction on TiO2, Al2O3, MgO and ZnO: 64% off on average (our mark is 40%), and 12 are too large in size; 16 of 18 have the right sign. This missed our marks.", "The crystals' ionisation energies in HSE06, one-shot or self-consistent, against 9 from photoemission on oxides and GaN: 7% off on average (our mark is 10%), and 3 are too large in size; the changes between them are 71% off (mark 50%), and 24 of 27 go the right way. This missed our marks.", "A search with twice the effort, from another seed, found a lower form, by over 0.02 J/m², in 0 of 40 bare films that keep their phase. The largest gain was 0.00 J/m², or 0% of their mean surface energy.", "The records give the forms so found, but a film with no such start may have missed as much.", "In PBEsol, Quantum ESPRESSO's energies for each area differ from VASP's by 1.1% on average, in 82 of our bare films.", "On average over the 306 of our bare Hf0.5Zr0.5O2 films that had both, one-shot HSE06 differs from self-consistent HSE06 by 0.2% in the energy for each area, +0.05 eV (+0.6%) in the ionisation energy and +0.13 eV (+2.4%) in the gap."], "doubts": ["Some of these results are doubtful; see the notes after them."], "thickness_at_the_crystal's_density_nm": 1.55, "r²SCAN+rVV10_phase": "Of the 44 bonds that its middle has as cut, it has broken 2, and it has made 0 new. As vectors they lie 0.29 Å from the crystal's. The coordination there is 6.1. So it passes our marks. It is only metastable, as another film that was found lies 1.41 eV a cell (117 meV per cation) lower in r²SCAN+rVV10, at the same lattice. Of the 40 bonds that that one's middle has as cut, it has broken 6, and it has made 6 new. As vectors they lie 0.82 Å from the crystal's. The coordination there is 6.4. So it has left its phase, as it was cut. Of the compound's crystals that we calculated, each turned and strained to fit, the nearest to its middle is monoclinic (P2₁/c), with the atoms a root-mean-square 0.27 Å off, and the next is non-polar orthorhombic (Pbcn), at 0.29 Å. That is no close fit.", "energies": {"about": "The film's energy over that of its crystal under the same strain, for the area of its two faces, so it's their mean.", "excess_energy_J_per_m2": {"r²SCAN+rVV10": 2.091, "r²SCAN": 1.784, "PBEsol": 1.746, "LDA": 2.105, "one-shot HSE06": 1.654, "HSE06": 1.651, "PBEsol in Quantum ESPRESSO": 1.762, "spread_as_percent_of_the_main_value": 22}, "the_compound's_usual_phase": "monoclinic (P2₁/c)", "the_film's_energy_over_that_phase's_crystal_meV_per_cation": {"r²SCAN+rVV10": 663.0, "r²SCAN": 613.1, "PBEsol": 579.9, "LDA": 623.0, "one-shot HSE06": 578.9, "HSE06": 578.4}, "its_own_crystal's_part_of_that_meV_per_cation": {"r²SCAN+rVV10": 119.5, "r²SCAN": 149.3, "PBEsol": 125.9, "LDA": 75.8, "one-shot HSE06": 148.8, "HSE06": 149.2}}, "r²SCAN+rVV10_stress": {"about": "The film's stress beyond its crystal's, as the mean of its two faces. It's positive where a face would shrink, and x is along the cell's first axis.", "excess_stress_N_per_m": {"xx": 2.68, "yy": 7.86, "xy": 6.28}, "the_crystal's_own_GPa": {"xx": -12.35, "yy": -13.46, "xy": -0.09}}, "r²SCAN+rVV10_polarisation": {"cations'_mean_shift_against_the_anions_along_x_y_and_the_normal_A": {"in_the_crystal": [-0.324, 0.015, 0.0], "in_the_film's_middle": [-0.244, 0.064, 0.0]}, "about_that_shift": "The film's is the crystal's, plus the mean change in each middle cation's offset from the centre of the 8 anions that are its nearest in the unstrained crystal.", "that_shift_in_the_middle_along_the_crystal's_as_percent_of_it": 76}, "levels_eV": {"the_top's_vacuum_over_the_bottom's": {"r²SCAN+rVV10": 0.0, "r²SCAN": 0.01, "PBEsol": 0.0, "LDA": 0.0, "HSE06": 0.01}, "about_the_edges": "Against the vacuum beside each face. The film's own edges are its last filled and first empty levels, wherever in the film they lie. The crystal's edges are those of the bulk, placed by the mean potential at the middle layers' cations, so they leave out surface states and confinement.", "the_film's_own_edges": {"r²SCAN+rVV10": {"top": {"ionisation_energy": 7.75, "electron_affinity": 3.61}, "bottom": {"ionisation_energy": 7.74, "electron_affinity": 3.6}, "gap": 4.14}, "one-shot HSE06": {"top": {"ionisation_energy": 8.52, "electron_affinity": 3.15}, "bottom": {"ionisation_energy": 8.52, "electron_affinity": 3.14}, "gap": 5.38}, "HSE06": {"top": {"ionisation_energy": 8.49, "electron_affinity": 3.22}, "bottom": {"ionisation_energy": 8.48, "electron_affinity": 3.22}, "gap": 5.26}}, "the_crystal's_edges": {"r²SCAN+rVV10": {"top": {"ionisation_energy": 7.88, "electron_affinity": 3.24}, "bottom": {"ionisation_energy": 7.87, "electron_affinity": 3.24}, "gap": 4.63}, "one-shot HSE06": {"top": {"ionisation_energy": 8.63, "electron_affinity": 2.77}, "bottom": {"ionisation_energy": 8.63, "electron_affinity": 2.76}, "gap": 5.86}, "HSE06": {"top": {"ionisation_energy": 8.64, "electron_affinity": 2.86}, "bottom": {"ionisation_energy": 8.63, "electron_affinity": 2.85}, "gap": 5.78}}}, "r²SCAN+rVV10_structure": {"about": "Coordinations are Hoppe's effective ones, with their weighted bond lengths. An anion's charge is Bader's, with its hydrogens'. A face's anions are those down to 1.2 Å under its outer layer of cations.", "space_group_within_0.05_A": "Pc", "its_cut_leaves_two_like_faces": true, "the_crystal": {"coordination": 6.9, "bond_A": 2.121, "bader_charge_e": 2.66, "anions": ["4 O on 3 cations at 2.10 Å, -1.33 e", "4 O on 4 cations at 2.15 Å, -1.33 e"]}, "layers_of_cations_from_the_top": {"coordination": [4.8, 6.4, 6.1, 6.1, 6.4, 4.8], "bond_A": [2.046, 2.112, 2.098, 2.098, 2.112, 2.046], "bader_charge_e": [2.59, 2.66, 2.65, 2.65, 2.66, 2.59]}, "spacings_between_them_A": [2.67, 2.576, 2.745, 2.575, 2.67], "their_changes_from_the_crystal's_percent": [-2.8, 7.2, 0.0, 7.1, -2.8], "each_face's_anions_and_any_foreign_ones_inside": {"top": ["2 O on 2 cations at 2.01 Å, -1.26 e", "1 O on 3 cations at 2.08 Å, -1.31 e", "1 O on 4 cations at 2.21 Å, -1.34 e"], "bottom": ["2 O on 2 cations at 2.01 Å, -1.26 e", "1 O on 3 cations at 2.08 Å, -1.31 e", "1 O on 4 cations at 2.21 Å, -1.34 e"]}, "cell_A": [[4.91, 0.0, 0.0], [-0.018, 5.091, 0.0], [0.0, 0.0, 29.3]], "fractional_positions": {"O": "0.4546 0.2284 0.7604; 0.9751 0.7336 0.7568; 0.9489 0.2394 0.6961; 0.4920 0.7490 0.6906; 0.4511 0.2496 0.6717; 0.0018 0.7637 0.6656; 0.0273 0.2302 0.6000; 0.5227 0.7850 0.5965; 0.5203 0.2950 0.5874; 0.0403 0.7259 0.5770; 0.6490 0.0752 0.5159; 0.1438 0.3331 0.5118; 0.1437 0.8331 0.4882; 0.6489 0.5752 0.4841; 0.0402 0.2259 0.4230; 0.5203 0.7949 0.4126; 0.5226 0.2849 0.4035; 0.0272 0.7301 0.4000; 0.0019 0.2638 0.3344; 0.4510 0.7495 0.3283; 0.4921 0.2489 0.3094; 0.9489 0.7394 0.3039; 0.9750 0.2335 0.2432; 0.4545 0.7282 0.2396", "Zr": "0.7017 0.4819 0.7287; 0.7385 0.0312 0.6385; 0.7957 0.4690 0.5446; 0.7957 0.9690 0.4554; 0.7384 0.5311 0.3615; 0.7016 0.9816 0.2712", "Hf": "0.2163 0.9859 0.7230; 0.2665 0.5321 0.6310; 0.2789 0.0195 0.5491; 0.2789 0.5194 0.4509; 0.2664 0.0320 0.3690; 0.2162 0.4858 0.2770"}}, "notes_on_the_results": {"doubts": ["Any faces with which it leaves its phase are passed over, so its faces needn't be those that it has at other thicknesses.", "It lies on another cut of the crystal than the one that breaks the fewest bonds, on which it ended higher or left its phase. Like films may lie on either cut, and a difference between them can be mainly due to that.", "Though it passes our marks, it may lie between the polar and antipolar phases, so its energy and stress aren't counted as its faces' own.", "No barrier towards the lower film was calculated, so this one may only rest on a shoulder on the way there."]}, "run_times": ["a search of the faces with the learned potential PET-MAD, 2 runs (36 atoms): 109 to 133 s each on 16 vCPUs (AMD EPYC).", "relaxations with the learned potential PET-MAD, 7 runs (36 atoms): 34 to 70 s each on 8 vCPUs (AMD EPYC, Intel Xeon).", "a film's PBEsol single point in Quantum ESPRESSO (36 atoms): 205 s on 16 vCPUs (AMD EPYC).", "a crystal's PBEsol single point in Quantum ESPRESSO, 2 runs (12 atoms): 49 to 61 s each on 8 vCPUs (AMD EPYC)."]}